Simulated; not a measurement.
{"formula": "NiSb2F8", "space_group": "C2/c", "property": "refractive index and optical absorption", "method": {"name": "r²SCAN+U by independent particles, moved to HSE06's gap, without excitons, local fields, phonons or spin–orbit coupling", "program": "dft", "known_error": "We have no test on magnets, and in our tests on 54 other crystals with direct gaps over 1.2 eV, it missed the refractive index measured below the gap by 3% on average."}, "notes": ["In a magnet one shift for all transitions is crude, and those within an ion's own shell, which colour many such crystals, are missing. If p, d or f levels of Sb form a band edge, spin–orbit coupling mixes them, which can brighten a weak or forbidden transition, though not one that parity forbids, and can shrink the spread between polarisations.", "The onsets share the error of HSE06's gap. In our tests on 44 magnetic insulators of 3d metals, HSE06 missed the measured gap, mostly an edge of absorption, by 0.7 eV on average, and was usually too wide.", "Coordinates of k are in the reciprocal axes of the conventional cell.", "The remaining notes are on the crystal's structure and ground state.", "In our tests on five chlorides and bromides, the gap in r²SCAN with a U was up to 1.5 eV too narrow. We have tested no fluoride, whose gap may be several eV too narrow.", "r²SCAN+U can choose the wrong magnetic order, or give one to a crystal that really has none."], "values": {"refractive_index_at_long_wavelengths": 1.56, "electronic_permittivity": 2.43, "refractive_index_at_589_nm": 1.58, "refractive_index_at_589_nm_by_polarisation": {"along b": 1.57, "at 6° from c": 1.57, "nearly perpendicular to the bc plane": 1.6}, "birefringence_at_long_wavelengths": 0.026, "birefringence_at_589_nm": 0.029, "abbe_number": 41, "onset_of_direct_absorption_at_1_per_μm_eV": 5.87, "onset_above_band_gap_eV": 0.1, "onset_of_direct_absorption_at_10_per_μm_eV": 6.52, "direct_absorption_at_589_nm_per_μm": 0, "efficiency_of_an_ideal_solar_cell_0.5_μm_thick_by_direct_absorption_percent": 0.0}, "structure": {"cell": {"a": 11.448, "b": 8.098, "c": 9.569, "beta": 121.41}, "sites": [["Ni", "4e", 0, 0.1654, 0.25], ["Sb", "8f", 0.2243, 0.0486, 0.6448], ["F", "8f", 0.0856, 0.145, 0.1165], ["F", "8f", 0.1306, 0.3371, 0.3963], ["F", "8f", 0.1418, 0.0029, 0.9082], ["F", "8f", 0.1519, 0.3688, 0.7866]], "relaxed_in": "r²SCAN+U (U = 2.4 eV on Ni)", "starting_structure": "a calculated one from the Alexandria database"}, "ground_state": {"method": "r²SCAN+U", "program": "dft", "energy_above_hull_meV_per_atom": 62, "magnetic_order": "antiferromagnetic"}, "notes_on_the_results": {"notes": ["Every transition is moved up by 1.05 eV, which makes the least direct gap 5.86 eV, as in HSE06. The band gap in HSE06 is 5.77 eV, and without phonons nothing is absorbed between the two.", "The transition across r²SCAN+U's least direct gap, at the zone-boundary point k = (0.5, 0.5, 0), is forbidden or nearly so: its Kane energy 2|p|²/m is under 0.01 eV. The first transition at that point whose mean Kane energy is 1 eV or more lies 1.17 eV higher.", "Some polarisation reaches 1 per μm at 5.86 eV, and at 5.95 eV all of them do, a spread of 0.09 eV. The first polarisation lies at 10° from c and the last at 43° from a, 68° apart.", "Up to 13 eV, the mean ε₂, smoothed, has peaks of 2.8 at 6.8 eV, 3.0 at 7.8 eV, 3.1 at 8.5 eV and 1.8 at 11.3 eV."]}, "run_times": {"this_property": ["HSE06 single point with band energies (22 atoms, 16 k-points, bands at 5 k-points, spin-polarised): 93 s on 16 vCPUs (AMD EPYC).", "r²SCAN+U single point with independent-particle optics, 2 runs (22 atoms, 120 k-points, spin-polarised): 2.0 min (1 k-point for the optics, 56 empty bands) and 21 min (86 empty bands) on 16 vCPUs (AMD EPYC).", "Together these used 6.5 vCPU-hours."]}}